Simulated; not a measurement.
{"formula": "NiIrSn4", "space_group": "P4/mmm", "property": "relaxed structure and formation energy", "method": {"name": "r²SCAN", "program": "dft", "known_error": "On alloys and other crystals with few anions or none in our tests, it missed measured formation enthalpies by 0.05 eV per atom and volumes by 1.5% on average. Its competing phases and elements may have used any of our builds. Put on one zero, their energies agreed within 0.13 meV per atom in nine of ten, but about one magnetic run in fifty ended in another state."}, "notes": ["A learned potential took the relaxation's first steps, and DFT finished it. No distortion of lower symmetry was looked for, except any that an order of spins or orbitals brings, so the crystal may be unstable against one.", "The values with spin–orbit coupling rest on a further run, with no atom moved. All the others leave it out.", "The hull is built from a list of measured and predicted phases of these elements, in the same method. Most of those were relaxed by a learned potential and then loosely by DFT, which in a few left the potential's cell as it was.", "In our tests the cohesive energies of 22 transition metals missed by 0.4 eV per atom on average, and a compound carries its elements' errors in proportion.", "The states at the Fermi level are averaged over about 0.1 eV.", "The formation energy is relative to ferromagnetic fcc Ni, fcc Ir and grey Sn.", "Our list of phases has no other structure of this formula, so none was compared.", "r²SCAN puts grey tin, the reference for Sn, about 0.1 eV per atom too far below white tin, the metal (against the real difference in Mehl et al., arXiv:2010.07168). So a metal's formation energy can be about 0.1 eV too high for each Sn atom, as our fit to measured intermetallics also finds, with a wide scatter. That changes its energy above the hull only where elemental Sn is a competing phase."], "structure": {"cell": {"a": 4.459, "c": 6.257}, "sites": [["Ni", "1a", 0, 0, 0], ["Ir", "1d", 0.5, 0.5, 0.5], ["Sn", "4i", 0, 0.5, 0.2441]], "relaxed_in": "r²SCAN", "before_relaxation": {"source": "a calculated one from the Alexandria database", "space_group": "P4/mmm", "cell": {"a": 4.51, "c": 6.326}, "sites": [["Ni", "1a", 0, 0, 0], ["Ir", "1d", 0.5, 0.5, 0.5], ["Sn", "4i", 0, 0.5, 0.2442]]}}, "values": {"formation_energy_eV_per_atom": -0.218, "energy_above_hull_meV_per_atom": 1, "cohesive_energy_eV_per_atom": 4.35, "band_gap_eV": 0.0, "states_at_fermi_level_per_eV_per_atom": 0.29, "unenhanced_sommerfeld_coefficient_mJ_per_K2_per_mol_of_atoms": 0.68, "density_g_per_cm3": 9.69, "volume_Å3_per_atom": 20.73, "magnetic_order": "none", "formation_energy_with_spin_orbit_eV_per_atom": -0.208, "band_gap_with_spin_orbit_eV": 0.0, "states_at_fermi_level_with_spin_orbit_per_eV_per_atom": 0.3, "dimensions_of_bonding": 3, "is_polar": false, "nearest_neighbours_Å": {"Ni–Sn": 2.7, "Ir–Sn": 2.74}, "neighbours": {"Ni": "8 Sn at 2.70 Å [cube]", "Ir": "8 Sn at 2.74 Å [cube]", "Sn": "2 Ni at 2.70 Å, 2 Ir at 2.74 Å and 6 Sn (1 at 3.05, 4 at 3.15 and 1 at 3.20 Å)"}, "lowest_mixture_of_other_formulas": [{"formula": "IrSn2", "space_group": "Fm-3m", "share_of_atoms": 0.5, "formation_energy_eV_per_atom": -0.298, "structure_is_from": "the Materials Project"}, {"formula": "NiSn", "space_group": "P6_3/mmc", "share_of_atoms": 0.333, "formation_energy_eV_per_atom": -0.21}, {"formula": "Sn", "share_of_atoms": 0.167}], "energy_above_that_mixture_meV_per_atom": 1}, "notes_on_the_results": {"notes": ["The relaxed crystal is itself among the listed phases, one from Alexandria.", "No lower state came from starting with parallel or opposed spins."]}, "run_times": {"relaxation_and_ground_state": ["The learned potential PET-OMat, first guess at the structure, which DFT may not use (6 atoms): 7 s on 4 vCPUs (Intel Xeon).", "r²SCAN single point, 10 runs: from 7 s (6 atoms, 72 k-points, spin-polarised) to 28 s (12 atoms, 128 k-points, spin-polarised, light settings) on 4 vCPUs (AMD EPYC), summing to 2.4 min.", "r²SCAN relaxation (6 atoms, 294 k-points, 4 steps): 11 s on 4 vCPUs (AMD EPYC).", "r²SCAN relaxation (6 atoms, 720 k-points, 4 steps): 9 s on 16 vCPUs (AMD EPYC).", "r²SCAN single point with band energies (6 atoms, 392 k-points, bands at 186 k-points): 14 s on 4 vCPUs (AMD EPYC).", "r²SCAN single point with density of states (6 atoms, 245 k-points, 1,960-point k-mesh for the density of states): 11 s on 4 vCPUs (AMD EPYC).", "r²SCAN+SOC single point with density of states (6 atoms, 245 k-points, 1,960-point k-mesh for the density of states): 16 s on 16 vCPUs (AMD EPYC).", "Together these used 19 vCPU-minutes."]}}